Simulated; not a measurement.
{"formula": "Ca3Ag4Ga4", "space_group": "Immm", "property": "plasma frequency and Fermi velocity", "method": {"name": "r²SCAN", "program": "The DFT code and BoltzTraP2 26.3.1", "known_error": "In our tests on 28 metals, its plasma frequencies missed the measured ones by 13% in the median and were mostly too high, most of all in the magnets Fe and FeSn, at 1.7 and 2.6 times the measured."}, "notes": ["BoltzTraP2 interpolated the bands from 5637 irreducible k-points. The sums over the Fermi surface are at 300 K, without spin–orbit coupling. The plasma frequency is Drude's, unscreened. All electrons are taken to have one mean free path λ, which isn't calculated. Correlations that make electrons heavier are left out."], "structure": {"cell": {"a": 3.804, "b": 4.563, "c": 27.169}, "sites": [["Ca", "2a", 0, 0, 0], ["Ca", "4j", 0.5, 0, 0.3563], ["Ag", "4i", 0, 0, 0.258], ["Ag", "4j", 0.5, 0, 0.0941], ["Ga", "4i", 0, 0, 0.4532], ["Ga", "4j", 0.5, 0, 0.1898]], "relaxed_in": "r²SCAN", "starting_structure": "a calculated one from the Alexandria database"}, "values": {"plasma_frequency_eV": 5.14, "rms_fermi_velocity_1e5_m_per_s": 7.0, "resistivity_times_mean_free_path_1e-16_ohm_m2": 13.7, "lowest_plasma_frequency_eV": 4.51, "highest_plasma_frequency_eV": 5.72, "resistivity_times_mean_free_path_along_best_axis_1e-16_ohm_m2": 11.7, "resistivity_times_mean_free_path_along_worst_axis_1e-16_ohm_m2": 17.7}, "ground_state": {"method": "r²SCAN", "program": "dft", "energy_above_hull_meV_per_atom": 53, "magnetic_order": "none"}, "notes_on_the_results": {"notes": ["The plasma frequency is 5.72 eV along a, 5.11 along b and 4.51 along c, with a root mean square of 5.14. On their own k-mesh, these sums have 0.44 states per eV and atom at the Fermi level.", "The resistivity times λ is 11.7 × 10⁻¹⁶ Ω m² along a, 12.8 along b and 17.7 along c, with a harmonic mean of 13.7.", "The remaining notes are on the crystal's structure and ground state.", "The crystal's relaxation began in space group C2/m with 11 atoms in the primitive cell, and ended within 0.03 Å of the higher symmetry of space group Immm."]}, "run_times": {"this_property": ["r²SCAN single point with band energies, 14 runs (11 atoms, 196 k-points): from 12 s (bands at 90 k-points) to 72 s (bands at 1,127 k-points) on 16 vCPUs, summing to 11 min.", "BoltzTraP2, band interpolation and Boltzmann transport, 4 runs (11 atoms): from 5 s (9 bands, 90 irreducible k-points) to 26 s (10 bands, 1,897 irreducible k-points) on 4 vCPUs (AMD EPYC), summing to 46 s.", "BoltzTraP2, band interpolation and Boltzmann transport (11 atoms, 10 bands, 5,637 irreducible k-points): 1.8 min on 32 vCPUs (AMD EPYC).", "Together these used 4.1 vCPU-hours."]}}